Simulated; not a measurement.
{"material": "amorphous Nd₀.₆Ga₀.₄O₀.₉₁N₀.₃₉ on InP", "family": "amorphous insulators on silicon, germanium and other cubic channels", "design": {"channel": "InP", "host": "Nd", "guest": "Ga", "share": 0.4, "nitrogen": 0.3}, "what": "one periodic stack of amorphous Nd₀.₆Ga₀.₄O₀.₉₁N₀.₃₉ and InP(001), with two interfaces", "formula": "Ga26In48Nd39N29O66P40", "method": "A stack is periodic, with two abrupt interfaces on InP(001), and has no native oxide, interlayer, hydrogen or fixed charge. Both of the channel's faces end in In. The insulator has just enough extra anions to take the electrons of the faces' cut bonds. The insulator was melted and quenched between the faces by the learned potential PET-MAD, with every mass set to 25 u, under restraints that keep the channel whole, its back bonds free of anions, the anions apart and the film unpolarised. Then r²SCAN relaxed it for up to about eight steps at one k-point, with the channel's inner planes held, and lined up the two sides by the potentials at their atoms. The insulator's edges are medians over 6 cells of the glass alone, which PET-MAD quenched and r²SCAN relaxed. They are from PBE0 with 1/ε∞ of exact exchange, in one snapshot of PET-MAD's zero-point and 300 K vibrations. The channel's edges are HSE06's at r²SCAN's lattice, with the valence edge raised as spin–orbit coupling raises r²SCAN's. The code is our DFT code, but for the channel's lattice and spin–orbit shift and the glass's ε∞, which are VASP's.", "check_against_measurements": {"summary": "This method failed its check, against internal photoemission from one group on 12 channels and photoemission from seven groups on silicon. Between channels, a change in the insulator's conduction edge over the channel's valence edge was 0.68 eV off (root mean square), where 0.5 was allowed and predicting no change gives 0.70. A change of insulator was 0.69 eV off for electrons, against 0.64, and 0.87 for holes, against 0.92. Without silica, both were about twice as far off as predicting no change. Against internal photoemission, the conduction edges of insulators other than silica lay 0.5 eV too low on silicon, on average, and 0.5 eV too high on germanium. Barriers for holes were 0.7 eV too high on average, and Al₂O₃'s and HfO₂'s on silicon 0.9 to 2.3 eV too high. Nine of the alloy channels weren't compared, SiGe among them. The channel's gap, which the barrier for electrons subtracts, is unchecked, as are the density, the permittivity and the bonds.", "properties": {}}, "known_limit": "Where our DFT code holds a lanthanide's 4f shell in the core, it uses pslibrary's PAW files with an added f projector. That projector was set by agreement with VASP, so a repeat in VASP isn't wholly independent.", "caveats": ["The potential feels no long-range field, and it sets where the ions near the interface end up, and so the interface's dipole. Melting eight pairs again in r²SCAN moved their mean barriers by up to 0.7 eV, and the standard errors leave that out.", "A stack has a gap if r²SCAN gives it over 0.3 eV at its one k-point. The others are averaged in, and the mean is unsound if they are the majority.", "The learned potential treated Nd as La. DFT has Nd with its 4f shell in the core, so the edges leave out any 4f levels.", "By our own rule, a cell is partly crystallised if its cations' strongest Bragg peak is over half a perfect crystal's. Glassy ones have 0.15 to 0.4 of it, and some lie between.", "The hybrid's gaps of these glasses can miss those of real films by about 2 eV either way. Silica's is 9.9 eV against a measured 8.9 (Afanas'ev and Stesmans, 2000)."], "this_stack": {"electron_barrier_ev": 1.15, "hole_barrier_ev": 1.088, "r2scan_gap_at_one_k_point_ev": 1.498}, "mean_of_all_stacks": {"electron_barrier_ev": 1.635, "hole_barrier_ev": 0.602, "percent_with_a_gap": 70.0}, "partly_crystallised": false, "strongest_bragg_peak_of_the_cations": 0.162, "mean_atom_of_the_channel_faces": {"bonds_to_insulator_anions": 1.875, "bonds_to_insulator_cations": 0.188, "bonds_along_the_face": 0.0, "share_with_under_four_bonds": 0.062}, "largest_force_left_ev_angstrom": 0.394, "quench_ps": 13.8, "structure_from_learned_potential": {"lattice_angstrom": [[11.81, 0.0, 0.0], [0.0, 11.81, 0.0], [0.0, 0.0, 35.578]], "sites_fractional": [["In", 0.976, 0.9618, 0.4108], ["In", 0.2959, 0.2968, 0.418], ["In", 0.9974, 0.4861, 0.4139], ["In", 0.2471, 0.7327, 0.4052], ["In", 0.5247, 0.9982, 0.4204], ["In", 0.7165, 0.2186, 0.4196], ["In", 0.521, 0.5189, 0.4178], ["In", 0.7548, 0.7322, 0.417], ["P", 0.1314, 0.3644, 0.3754], ["P", 0.385, 0.1267, 0.3804], ["P", 0.1257, 0.8699, 0.3689], ["P", 0.3903, 0.6202, 0.3699], ["P", 0.6251, 0.3686, 0.376], ["P", 0.8748, 0.1254, 0.3775], ["P", 0.6273, 0.8647, 0.3755], ["P", 0.878, 0.6172, 0.3724], ["In", 0.9988, 0.2461, 0.333], ["In", 0.2563, 0.0074, 0.3333], ["In", 0.9956, 0.7439, 0.3301], ["In", 0.249, 0.4974, 0.3321], ["In", 0.5001, 0.2488, 0.3326], ["In", 0.7492, 0.9984, 0.3335], ["In", 0.5039, 0.7546, 0.3304], ["In", 0.7477, 0.4954, 0.3325], ["P", 0.125, 0.125, 0.2904], ["P", 0.375, 0.375, 0.2904], ["P", 0.125, 0.625, 0.2904], ["P", 0.375, 0.875, 0.2904], ["P", 0.625, 0.125, 0.2904], ["P", 0.875, 0.375, 0.2904], ["P", 0.625, 0.625, 0.2904], ["P", 0.875, 0.875, 0.2904], ["In", 0.0, 0.0, 0.249], ["In", 0.25, 0.25, 0.249], ["In", 0.0, 0.5, 0.249], ["In", 0.25, 0.75, 0.249], ["In", 0.5, 0.0, 0.249], ["In", 0.75, 0.25, 0.249], ["In", 0.5, 0.5, 0.249], ["In", 0.75, 0.75, 0.249], ["P", 0.125, 0.375, 0.2075], ["P", 0.375, 0.125, 0.2075], ["P", 0.125, 0.875, 0.2075], ["P", 0.375, 0.625, 0.2075], ["P", 0.625, 0.375, 0.2075], ["P", 0.875, 0.125, 0.2075], ["P", 0.625, 0.875, 0.2075], ["P", 0.875, 0.625, 0.2075], ["In", 0.0, 0.25, 0.166], ["In", 0.25, 0.0, 0.166], ["In", 0.0, 0.75, 0.166], ["In", 0.25, 0.5, 0.166], ["In", 0.5, 0.25, 0.166], ["In", 0.75, 0.0, 0.166], ["In", 0.5, 0.75, 0.166], ["In", 0.75, 0.5, 0.166], ["P", 0.125, 0.125, 0.1245], ["P", 0.375, 0.375, 0.1245], ["P", 0.125, 0.625, 0.1245], ["P", 0.375, 0.875, 0.1245], ["P", 0.625, 0.125, 0.1245], ["P", 0.875, 0.375, 0.1245], ["P", 0.625, 0.625, 0.1245], ["P", 0.875, 0.875, 0.1245], ["In", 0.994, 0.0051, 0.0854], ["In", 0.2517, 0.2484, 0.0821], ["In", 0.0004, 0.5001, 0.083], ["In", 0.2565, 0.7458, 0.0852], ["In", 0.5007, 0.9993, 0.0832], ["In", 0.7476, 0.2568, 0.0837], ["In", 0.4992, 0.5063, 0.0805], ["In", 0.7568, 0.7453, 0.082], ["P", 0.122, 0.3712, 0.0413], ["P", 0.3731, 0.1197, 0.0372], ["P", 0.1291, 0.8778, 0.0511], ["P", 0.3793, 0.6423, 0.0349], ["P", 0.6342, 0.3886, 0.037], ["P", 0.8807, 0.1382, 0.0446], ["P", 0.6374, 0.8812, 0.0415], ["P", 0.8939, 0.6339, 0.038], ["In", 0.0076, 0.239, 0.9961], ["In", 0.2189, 0.9981, 0.9996], ["In", 0.0575, 0.7459, 0.9992], ["In", 0.2324, 0.5096, 0.0026], ["In", 0.5384, 0.2207, 0.007], ["In", 0.7523, 0.0271, 0.0028], ["In", 0.4836, 0.8097, 0.9986], ["In", 0.7986, 0.4853, 0.9973], ["Ga", 0.7727, 0.978, 0.4684], ["O", 0.4789, 0.1567, 0.8109], ["Nd", 0.7607, 0.4474, 0.5892], ["N", 0.6917, 0.0146, 0.8308], ["N", 0.4622, 0.9122, 0.9512], ["Ga", 0.8345, 0.9845, 0.9153], ["Nd", 0.334, 0.5301, 0.6503], ["N", 0.5521, 0.6989, 0.7424], ["N", 0.6624, 0.5931, 0.4496], ["Ga", 0.5849, 0.1255, 0.8515], ["Nd", 0.2474, 0.8625, 0.6796], ["Ga", 0.8023, 0.1268, 0.8466], ["Ga", 0.9146, 0.693, 0.8343], ["O", 0.9901, 0.9413, 0.902], ["Ga", 0.5424, 0.732, 0.5874], ["O", 0.0032, 0.7782, 0.7978], ["N", 0.5762, 0.8921, 0.5945], ["N", 0.0037, 0.6527, 0.713], ["Nd", 0.4296, 0.5301, 0.9254], ["N", 0.9049, 0.3058, 0.5666], ["Nd", 0.8728, 0.3505, 0.7073], ["O", 0.8916, 0.3512, 0.9697], ["N", 0.6427, 0.1337, 0.9697], ["N", 0.3789, 0.4411, 0.4469], ["O", 0.3542, 0.4347, 0.7989], ["O", 0.7512, 0.4845, 0.5241], ["Ga", 0.8596, 0.8541, 0.5292], ["O", 0.4545, 0.9143, 0.4676], ["O", 0.881, 0.702, 0.5132], ["Ga", 0.4814, 0.9623, 0.6344], ["Nd", 0.0491, 0.1787, 0.8722], ["Nd", 0.7912, 0.2081, 0.5202], ["O", 0.7945, 0.7581, 0.7338], ["Nd", 0.2747, 0.2567, 0.9303], ["Nd", 0.7665, 0.8865, 0.7791], ["O", 0.8416, 0.0253, 0.7374], ["Nd", 0.3468, 0.21, 0.5847], ["O", 0.4743, 0.7142, 0.5396], ["O", 0.3512, 0.3215, 0.6371], ["Nd", 0.5491, 0.3078, 0.669], ["Ga", 0.506, 0.8499, 0.7315], ["Nd", 0.1812, 0.2529, 0.6714], ["Ga", 0.4307, 0.6979, 0.8501], ["O", 0.0097, 0.9028, 0.5294], ["N", 0.6888, 0.2536, 0.8414], ["Nd", 0.1406, 0.7853, 0.9001], ["O", 0.3422, 0.6958, 0.8079], ["N", 0.1153, 0.1201, 0.9684], ["Nd", 0.1988, 0.8451, 0.7876], ["O", 0.2755, 0.6633, 0.6987], ["Ga", 0.034, 0.988, 0.9511], ["Nd", 0.988, 0.4846, 0.9228], ["Nd", 0.0504, 0.762, 0.4756], ["O", 0.324, 0.9726, 0.6325], ["Ga", 0.8137, 0.7076, 0.6021], ["N", 0.5312, 0.8769, 0.6786], ["O", 0.02, 0.6424, 0.8726], ["O", 0.5692, 0.6727, 0.932], ["O", 0.9279, 0.1505, 0.8151], ["Nd", 0.9779, 0.5169, 0.523], ["O", 0.823, 0.7202, 0.6538], ["O", 0.595, 0.9675, 0.7534], ["O", 0.8471, 0.4231, 0.8807], ["Nd", 0.7209, 0.5878, 0.7603], ["O", 0.4553, 0.6592, 0.6237], ["O", 0.9966, 0.309, 0.7565], ["Nd", 0.495, 0.3706, 0.8442], ["Ga", 0.8901, 0.6017, 0.6805], ["Ga", 0.6025, 0.1702, 0.5907], ["N", 0.5175, 0.1644, 0.5446], ["Nd", 0.7069, 0.5883, 0.8896], ["Nd", 0.6691, 0.6722, 0.5144], ["O", 0.7608, 0.5279, 0.6976], ["O", 0.8793, 0.9711, 0.9663], ["O", 0.5139, 0.8261, 0.8659], ["N", 0.717, 0.8985, 0.513], ["O", 0.1006, 0.9417, 0.4547], ["Ga", 0.2539, 0.546, 0.4584], ["N", 0.6805, 0.6417, 0.586], ["O", 0.1202, 0.4425, 0.5812], ["O", 0.3335, 0.4134, 0.9671], ["O", 0.2439, 0.0364, 0.7978], ["Ga", 0.5636, 0.0398, 0.934], ["N", 0.8906, 0.5707, 0.798], ["N", 0.6507, 0.0838, 0.4542], ["Ga", 0.7587, 0.4676, 0.468], ["O", 0.8499, 0.8528, 0.5838], ["N", 0.4963, 0.1276, 0.8952], ["Nd", 0.2204, 0.5257, 0.8411], ["N", 0.9153, 0.4529, 0.4641], ["Nd", 0.3859, 0.0927, 0.7541], ["Nd", 0.3884, 0.5915, 0.753], ["Ga", 0.6837, 0.8779, 0.8599], ["Nd", 0.6571, 0.0425, 0.6911], ["O", 0.2251, 0.1245, 0.886], ["O", 0.341, 0.4007, 0.8827], ["N", 0.8607, 0.8616, 0.4431], ["O", 0.1813, 0.6375, 0.6145], ["N", 0.7653, 0.7517, 0.8414], ["N", 0.1373, 0.8685, 0.9629], ["Nd", 0.1107, 0.0569, 0.5029], ["Nd", 0.4876, 0.2905, 0.4937], ["N", 0.6836, 0.9216, 0.9121], ["Ga", 0.3281, 0.8447, 0.4858], ["Ga", 0.0603, 0.2955, 0.5749], ["O", 0.8908, 0.087, 0.4879], ["Nd", 0.0252, 0.1046, 0.751], ["O", 0.4815, 0.5064, 0.691], ["Nd", 0.9332, 0.8612, 0.6934], ["O", 0.2884, 0.2284, 0.4743], ["Ga", 0.0543, 0.5432, 0.6145], ["O", 0.6852, 0.3231, 0.4706], ["O", 0.101, 0.3244, 0.9151], ["O", 0.3652, 0.3649, 0.5402], ["Nd", 0.5351, 0.9654, 0.5272], ["Nd", 0.6664, 0.1878, 0.7731], ["O", 0.9462, 0.6298, 0.5881], ["Ga", 0.0065, 0.6365, 0.7683], ["O", 0.5885, 0.4223, 0.9057], ["O", 0.127, 0.686, 0.5354], ["N", 0.5438, 0.1951, 0.7222], ["O", 0.9532, 0.4842, 0.6497], ["Nd", 0.349, 0.0183, 0.8554], ["N", 0.2724, 0.7144, 0.4661], ["O", 0.0736, 0.8588, 0.6471], ["O", 0.2678, 0.9397, 0.5205], ["O", 0.745, 0.0955, 0.5797], ["O", 0.8039, 0.9831, 0.647], ["O", 0.098, 0.3636, 0.8297], ["Nd", 0.0788, 0.8067, 0.5855], ["O", 0.2276, 0.867, 0.853], ["O", 0.8083, 0.5575, 0.9447], ["Nd", 0.8974, 0.1555, 0.6293], ["Nd", 0.6016, 0.6813, 0.6742], ["O", 0.2212, 0.1919, 0.7315], ["O", 0.6235, 0.3262, 0.6002], ["O", 0.1, 0.9274, 0.727], ["O", 0.5274, 0.5727, 0.851], ["O", 0.7557, 0.3676, 0.7621], ["O", 0.9964, 0.1892, 0.6873], ["O", 0.1641, 0.2321, 0.5404], ["N", 0.1785, 0.4812, 0.5006], ["O", 0.1013, 0.2006, 0.6141], ["Ga", 0.727, 0.9478, 0.6015], ["Ga", 0.1466, 0.5821, 0.7147], ["Nd", 0.1821, 0.3602, 0.7683], ["N", 0.5361, 0.1181, 0.6357], ["Nd", 0.7336, 0.2875, 0.9161], ["Nd", 0.8936, 0.3745, 0.8152], ["O", 0.1168, 0.6019, 0.9684], ["O", 0.1873, 0.437, 0.6967], ["O", 0.353, 0.893, 0.7407], ["O", 0.1294, 0.6031, 0.4277], ["Ga", 0.2348, 0.3376, 0.5085], ["N", 0.159, 0.5725, 0.7693], ["Ga", 0.5513, 0.8207, 0.9191], ["N", 0.8521, 0.1341, 0.8969], ["O", 0.7624, 0.2441, 0.6674], ["O", 0.3154, 0.6533, 0.8864], ["Nd", 0.2813, 0.5869, 0.5471]]}, "structure_after_r2scan": {"lattice_angstrom": [[11.81, 0.0, 0.0], [0.0, 11.81, 0.0], [0.0, 0.0, 35.578]], "sites_fractional": [["In", 0.9699, 0.9639, 0.4159], ["In", 0.2866, 0.2892, 0.4205], ["In", 0.9861, 0.4863, 0.4155], ["In", 0.2383, 0.7309, 0.4114], ["In", 0.5148, 0.9856, 0.4213], ["In", 0.7046, 0.2146, 0.4226], ["In", 0.5043, 0.5171, 0.4197], ["In", 0.7478, 0.729, 0.4168], ["P", 0.1259, 0.3647, 0.3772], ["P", 0.3792, 0.1224, 0.3814], ["P", 0.121, 0.8698, 0.3725], ["P", 0.3798, 0.6234, 0.3718], ["P", 0.6179, 0.3681, 0.3779], ["P", 0.8694, 0.1256, 0.3793], ["P", 0.6246, 0.863, 0.3746], ["P", 0.8734, 0.6167, 0.3717], ["In", 0.9964, 0.2439, 0.3343], ["In", 0.2512, 0.0027, 0.3346], ["In", 0.9964, 0.745, 0.3313], ["In", 0.2459, 0.4953, 0.3335], ["In", 0.4971, 0.2456, 0.334], ["In", 0.7491, 0.9984, 0.3346], ["In", 0.4998, 0.751, 0.331], ["In", 0.7432, 0.4914, 0.3334], ["P", 0.125, 0.125, 0.2904], ["P", 0.375, 0.375, 0.2904], ["P", 0.125, 0.625, 0.2904], ["P", 0.375, 0.875, 0.2904], ["P", 0.625, 0.125, 0.2904], ["P", 0.875, 0.375, 0.2904], ["P", 0.625, 0.625, 0.2904], ["P", 0.875, 0.875, 0.2904], ["In", 0.0, 0.0, 0.249], ["In", 0.25, 0.25, 0.249], ["In", 0.0, 0.5, 0.249], ["In", 0.25, 0.75, 0.249], ["In", 0.5, 0.0, 0.249], ["In", 0.75, 0.25, 0.249], ["In", 0.5, 0.5, 0.249], ["In", 0.75, 0.75, 0.249], ["P", 0.125, 0.375, 0.2075], ["P", 0.375, 0.125, 0.2075], ["P", 0.125, 0.875, 0.2075], ["P", 0.375, 0.625, 0.2075], ["P", 0.625, 0.375, 0.2075], ["P", 0.875, 0.125, 0.2075], ["P", 0.625, 0.875, 0.2075], ["P", 0.875, 0.625, 0.2075], ["In", 0.0, 0.25, 0.166], ["In", 0.25, 0.0, 0.166], ["In", 0.0, 0.75, 0.166], ["In", 0.25, 0.5, 0.166], ["In", 0.5, 0.25, 0.166], ["In", 0.75, 0.0, 0.166], ["In", 0.5, 0.75, 0.166], ["In", 0.75, 0.5, 0.166], ["P", 0.125, 0.125, 0.1245], ["P", 0.375, 0.375, 0.1245], ["P", 0.125, 0.625, 0.1245], ["P", 0.375, 0.875, 0.1245], ["P", 0.625, 0.125, 0.1245], ["P", 0.875, 0.375, 0.1245], ["P", 0.625, 0.625, 0.1245], ["P", 0.875, 0.875, 0.1245], ["In", 0.9968, 0.0021, 0.0827], ["In", 0.2495, 0.2487, 0.0815], ["In", 0.9969, 0.5032, 0.0814], ["In", 0.2521, 0.7495, 0.0839], ["In", 0.4972, 0.002, 0.0819], ["In", 0.7482, 0.2562, 0.0831], ["In", 0.4953, 0.5087, 0.0803], ["In", 0.7539, 0.7484, 0.0806], ["P", 0.1163, 0.3686, 0.0405], ["P", 0.3646, 0.1189, 0.036], ["P", 0.1353, 0.8816, 0.0451], ["P", 0.3708, 0.639, 0.0341], ["P", 0.6303, 0.3888, 0.0379], ["P", 0.8779, 0.1378, 0.0424], ["P", 0.6327, 0.8855, 0.0394], ["P", 0.8887, 0.6364, 0.0351], ["In", 0.0037, 0.2407, 0.9924], ["In", 0.2278, 0.9892, 0.9874], ["In", 0.0543, 0.7477, 0.9952], ["In", 0.2225, 0.5059, 0.0001], ["In", 0.5226, 0.2307, 0.0062], ["In", 0.7352, 0.0421, 0.9999], ["In", 0.4735, 0.8086, 0.9993], ["In", 0.7864, 0.4843, 0.9959], ["Ga", 0.7608, 0.9756, 0.4684], ["O", 0.4388, 0.1617, 0.809], ["Nd", 0.7337, 0.4555, 0.584], ["N", 0.6565, 0.0276, 0.83], ["N", 0.4287, 0.9239, 0.9555], ["Ga", 0.8065, 0.9964, 0.9134], ["Nd", 0.3106, 0.5381, 0.6511], ["N", 0.5235, 0.7091, 0.7397], ["N", 0.6469, 0.5955, 0.4496], ["Ga", 0.5448, 0.1337, 0.8527], ["Nd", 0.2193, 0.8785, 0.6778], ["Ga", 0.768, 0.1413, 0.8455], ["Ga", 0.8826, 0.7019, 0.8338], ["O", 0.9564, 0.9399, 0.8993], ["Ga", 0.5198, 0.7418, 0.5852], ["O", 0.982, 0.7861, 0.7989], ["N", 0.5568, 0.9008, 0.5928], ["N", 0.9749, 0.6655, 0.7121], ["Nd", 0.3971, 0.5387, 0.9196], ["N", 0.8814, 0.3236, 0.5595], ["Nd", 0.832, 0.3544, 0.7088], ["O", 0.8849, 0.3567, 0.9688], ["N", 0.6222, 0.1481, 0.9663], ["N", 0.3641, 0.4343, 0.4497], ["O", 0.3308, 0.4481, 0.7947], ["O", 0.7309, 0.4984, 0.522], ["Ga", 0.8561, 0.8611, 0.5303], ["O", 0.4684, 0.8839, 0.4673], ["O", 0.8722, 0.7066, 0.5146], ["Ga", 0.4591, 0.9693, 0.633], ["Nd", 0.0078, 0.2268, 0.8701], ["Nd", 0.7727, 0.2005, 0.5199], ["O", 0.7713, 0.7691, 0.736], ["Nd", 0.2517, 0.2642, 0.9242], ["Nd", 0.7481, 0.9054, 0.779], ["O", 0.8339, 0.0201, 0.7354], ["Nd", 0.3378, 0.1968, 0.5919], ["O", 0.471, 0.7427, 0.5325], ["O", 0.3209, 0.3304, 0.6382], ["Nd", 0.5199, 0.3124, 0.6698], ["Ga", 0.4832, 0.8621, 0.7296], ["Nd", 0.1384, 0.2774, 0.6698], ["Ga", 0.3952, 0.7156, 0.8479], ["O", 0.0112, 0.9005, 0.5336], ["N", 0.6463, 0.2635, 0.8432], ["Nd", 0.1035, 0.7994, 0.8918], ["O", 0.3133, 0.7084, 0.8043], ["N", 0.1087, 0.1197, 0.963], ["Nd", 0.1721, 0.8568, 0.7837], ["O", 0.2518, 0.6801, 0.6968], ["Ga", 0.0152, 0.9917, 0.9469], ["Nd", 0.9652, 0.4979, 0.9212], ["Nd", 0.0453, 0.7578, 0.4799], ["O", 0.3013, 0.9926, 0.6307], ["Ga", 0.783, 0.7074, 0.6025], ["N", 0.5108, 0.8844, 0.6764], ["O", 0.9825, 0.6511, 0.8738], ["O", 0.5339, 0.6869, 0.9305], ["O", 0.8905, 0.1702, 0.8124], ["Nd", 0.952, 0.5074, 0.5223], ["O", 0.7899, 0.7201, 0.6541], ["O", 0.5833, 0.9755, 0.7509], ["O", 0.8525, 0.4017, 0.8769], ["Nd", 0.6945, 0.6075, 0.7588], ["O", 0.4259, 0.667, 0.6193], ["O", 0.9686, 0.326, 0.7542], ["Nd", 0.4706, 0.3884, 0.8416], ["Ga", 0.8626, 0.6048, 0.6811], ["Ga", 0.5893, 0.1761, 0.5916], ["N", 0.5023, 0.1639, 0.5461], ["Nd", 0.6658, 0.6089, 0.8897], ["Nd", 0.6646, 0.6876, 0.5119], ["O", 0.733, 0.5352, 0.6993], ["O", 0.8604, 0.9847, 0.9635], ["O", 0.4812, 0.8385, 0.8653], ["N", 0.7123, 0.9035, 0.515], ["O", 0.0953, 0.937, 0.4581], ["Ga", 0.2379, 0.5377, 0.4635], ["N", 0.6524, 0.6471, 0.5828], ["O", 0.0916, 0.4297, 0.5821], ["O", 0.3214, 0.4154, 0.9625], ["O", 0.1944, 0.0519, 0.7915], ["Ga", 0.5328, 0.0534, 0.9333], ["N", 0.8606, 0.582, 0.7972], ["N", 0.635, 0.0776, 0.4541], ["Ga", 0.7362, 0.4664, 0.4682], ["O", 0.8341, 0.8495, 0.5852], ["N", 0.4471, 0.1254, 0.8945], ["Nd", 0.2011, 0.533, 0.8365], ["N", 0.8922, 0.4502, 0.4628], ["Nd", 0.3454, 0.1083, 0.7503], ["Nd", 0.3605, 0.6039, 0.7506], ["Ga", 0.65, 0.8899, 0.8591], ["Nd", 0.6304, 0.0507, 0.6907], ["O", 0.1782, 0.1532, 0.878], ["O", 0.3149, 0.4084, 0.8782], ["N", 0.8514, 0.857, 0.4445], ["O", 0.1473, 0.6191, 0.6157], ["N", 0.7334, 0.7625, 0.8412], ["N", 0.1183, 0.8678, 0.9551], ["Nd", 0.1528, 0.0313, 0.5075], ["Nd", 0.4659, 0.29, 0.4978], ["N", 0.6492, 0.9344, 0.9117], ["Ga", 0.3637, 0.7999, 0.4955], ["Ga", 0.0294, 0.2829, 0.5724], ["O", 0.8676, 0.0912, 0.4823], ["Nd", 0.0045, 0.116, 0.7496], ["O", 0.4604, 0.5143, 0.6889], ["Nd", 0.9093, 0.8671, 0.6936], ["O", 0.277, 0.2123, 0.4771], ["Ga", 0.0202, 0.5254, 0.6166], ["O", 0.6626, 0.3207, 0.4742], ["O", 0.0824, 0.3477, 0.9156], ["O", 0.3364, 0.3564, 0.5436], ["Nd", 0.5241, 0.9706, 0.5261], ["Nd", 0.6204, 0.1918, 0.7744], ["O", 0.9101, 0.6126, 0.5903], ["Ga", 0.9785, 0.6474, 0.7678], ["O", 0.5615, 0.4391, 0.9011], ["O", 0.1011, 0.6669, 0.5367], ["N", 0.5073, 0.1992, 0.7218], ["O", 0.9241, 0.4744, 0.6541], ["Nd", 0.2984, 0.0475, 0.8486], ["N", 0.2659, 0.702, 0.4712], ["O", 0.052, 0.8538, 0.6465], ["O", 0.3055, 0.9277, 0.5217], ["O", 0.7312, 0.0999, 0.5809], ["O", 0.7806, 0.9863, 0.648], ["O", 0.0723, 0.379, 0.8255], ["Nd", 0.0396, 0.7812, 0.588], ["O", 0.2062, 0.881, 0.8478], ["O", 0.7719, 0.5368, 0.9397], ["Nd", 0.8637, 0.1612, 0.634], ["Nd", 0.5713, 0.6853, 0.6732], ["O", 0.1907, 0.2106, 0.7274], ["O", 0.6086, 0.3305, 0.6026], ["O", 0.0782, 0.936, 0.7241], ["O", 0.4928, 0.5886, 0.8504], ["O", 0.7197, 0.3658, 0.7627], ["O", 0.9631, 0.2, 0.689], ["O", 0.1401, 0.2102, 0.5423], ["N", 0.1512, 0.4591, 0.5011], ["O", 0.0529, 0.2035, 0.6161], ["Ga", 0.71, 0.9497, 0.6014], ["Ga", 0.1203, 0.6012, 0.7127], ["Nd", 0.1505, 0.3781, 0.7643], ["N", 0.5074, 0.1279, 0.6343], ["Nd", 0.7167, 0.3105, 0.9126], ["Nd", 0.8652, 0.3846, 0.8094], ["O", 0.1024, 0.596, 0.9672], ["O", 0.1644, 0.456, 0.6947], ["O", 0.3306, 0.9117, 0.7386], ["O", 0.1139, 0.604, 0.4328], ["Ga", 0.2113, 0.3173, 0.5109], ["N", 0.1327, 0.5855, 0.767], ["Ga", 0.5116, 0.8374, 0.9185], ["N", 0.8233, 0.1456, 0.8951], ["O", 0.7238, 0.2393, 0.6721], ["O", 0.2804, 0.6622, 0.8826], ["Nd", 0.2349, 0.548, 0.5545]]}, "definitions": "The barrier for holes is the channel's valence edge less the insulator's, and that for electrons is the insulator's conduction edge less the channel's. By our own rule, the glass's valence edge passes over one filled level for every 20 anions, which in oxides usually puts it 0.2 to 0.7 eV under the highest, and with nitrogen can put it further. Its conduction edge passes over up to as many empty levels that are spread over fewer than ten atoms.", "run_times": ["r²SCAN and HSE06 on the channel's crystal in our DFT code (8 atoms): 28 s on 16 vCPUs (AMD EPYC).", "melt, quench and vibrations of the glass with PET-MAD, 6 runs (104 atoms): 2,461 to 2,676 s each on 4 vCPUs (AMD EPYC).", "r²SCAN relaxation of the glass in our DFT code, 6 runs (104 atoms): 137 to 1,265 s each on 16 vCPUs (AMD EPYC, Intel Xeon).", "levels of the glass in our DFT code, once with HSE06 and twice with dielectric-dependent PBE0, 6 runs (104 atoms): 295 to 627 s each on 16 vCPUs (AMD EPYC, Intel Xeon).", "melt and quench of the insulator on the channel with PET-MAD, 10 runs (248 atoms): 745 to 1,504 s each on 16 vCPUs (AMD EPYC, Intel Xeon).", "r²SCAN relaxation of the stack in our DFT code, 10 runs (248 atoms): 373 to 934 s each on 16 vCPUs (AMD EPYC, Intel Xeon)."]}